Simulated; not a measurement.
{"formula": "CaAu3", "space_group": "P6_3/mmc", "property": "Mössbauer parameters", "of": {"nucleus": "197Au"}, "method": {"name": "r²SCAN", "program": "dft", "known_error": "Those of linear gold(I) were 11 to 38% too small, and those of square-planar gold(III) up to 1.9 mm/s off, most of all where the measured one is near zero."}, "notes": ["Spin–orbit coupling is left out, which can move the gradients at and beside Au. In our tests it moved some heavy elements' by next to nothing, and Bi's in Bi₂Se₃ by over half.", "The line was fitted to shifts from −1.47 to +2.45 mm/s, so one outside that range may be further off."], "structure": {"cell": {"a": 6.051, "c": 4.987}, "sites": [["Ca", "2c", "1/3", "2/3", 0.25], ["Au", "6h", 0.8379, 0.6758, 0.25]], "relaxed_in": "r²SCAN", "starting_structure": "a calculated one from the Alexandria database"}, "values": {"sites": {"Au": {"isomer_shift_mm_per_s": null, "quadrupole_splitting_mm_per_s": 1.26, "Vzz_1e21_V_per_m2": 11.5, "asymmetry": 0.49, "Vzz_axis": "at right angles to c (towards a neighbouring Ca)"}}}, "ground_state": {"method": "r²SCAN", "program": "dft", "energy_above_hull_meV_per_atom": 46, "magnetic_order": "none"}, "notes_on_the_results": {"notes": ["The parameters are for atoms at rest. Velocities are for the γ ray of 77.3 keV. The splitting has the sign of eQVzz, for the ground level's tabulated quadrupole moment Q of +547 mb (Stone, IAEA, INDC(NDS)-0833, 2021).", "At Au the isomer shift comes out as +2.94 mm/s.", "By Löwdin's projections in the DFT code, Au's d orbitals hold 9.73 electrons, and dxy + dx²−y² − (dxz + dyz)/2 − dz² is +0.01, with z along the axis of Vzz. These counts move charge from anions to cations, so they compare only between sites with like neighbours, and to about 0.03 electron. A positive imbalance makes Vzz more positive, but uneven p orbitals, which aren't counted, often outweigh it.", "The isomer shift is against a source in Pt, from the density at the nucleus by a straight line that is fitted to the measured shifts of 12 sites. It misses those by nearly a fifth of their range, so the shift isn't given as a value.", "The remaining notes are on the crystal's structure and ground state.", "Another structure of this formula, one built by analogy with a form of YbAu₃, in space group Pmmn, lies 14 meV per atom below the crystal."]}, "run_times": {"this_property": ["r²SCAN single point with electric field gradients (8 atoms, 3,332 k-points): 45 s on 4 vCPUs (Intel Xeon).", "r²SCAN single point with electric field gradients on a coarser k-mesh as a check (8 atoms, 1,573 k-points): 37 s on 4 vCPUs (Intel Xeon).", "r²SCAN single point (8 atoms, 640 k-points): 18 s on 4 vCPUs (AMD EPYC).", "Together these used 6.7 vCPU-minutes."]}}